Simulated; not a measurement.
{"formula": "Mg2Pt3O8", "space_group": "C2/m", "property": "point defect", "of": {"defect": "C on O's site", "site": ["O", "4i", 0.1046, 0, 0.3645]}, "method": {"name": "HSE06 supercell at one k-point, with the atoms held where r²SCAN left them after a search in PBEsol, and corrected for its size", "program": "VASP 6.6.1, with our DFT code for the band gap and the permittivities, and pydefect 0.10.1 for the correction"}, "notes": ["Only the nearest neighbours are listed, so longer bonds may be left out.", "In such a compound of Pt, HSE06's gap may be too wide as well as too narrow, and the levels' depths err with it.", "The remaining notes are on the crystal's structure and ground state.", "In our tests on compounds of Rh, Ir, Pd, Pt or Au with oxygen or a halogen, the gap in r²SCAN was typically 30 to 50% narrower than HSE06's, which may itself be too wide."], "caution": "Some of these results are doubtful; see the notes after them.", "values": {"host_band_gap_eV": 3.04, "stable_charges": [0, -1], "further_charges_may_be_stable": true, "transition_levels": [{"charges": "0/-1", "above_valence_band_eV": 1.9, "below_conduction_band_eV": 1.14}]}, "structure": {"cell": {"a": 9.634, "b": 6.03, "c": 5.297, "beta": 100.75}, "sites": [["Mg", "4i", 0.2976, 0, 0.9202], ["Pt", "2a", 0, 0, 0], ["Pt", "4h", 0, 0.2516, 0.5], ["O", "4i", 0.1046, 0, 0.3645], ["O", "4i", 0.3961, 0, 0.6274], ["O", "8j", 0.1224, 0.2276, 0.8574]], "relaxed_in": "r²SCAN", "starting_structure": "a calculated one from the Alexandria database"}, "ground_state": {"method": "r²SCAN", "program": "our DFT code", "energy_above_hull_meV_per_atom": 35, "magnetic_order": "none"}, "notes_on_the_results": {"notes": ["Charges from 0 to −2 were calculated, in a supercell of 78 atoms whose images lie 9.6 Å apart. There, at one mean-value k-point, away from Γ, VASP relaxed eleven defect structures with PBEsol, and then, with r²SCAN, the best at each charge that the defect held. A relaxation stops, often at its first step in the second functional, once it is predicted to gain under 4 meV more in the first or 8 meV in the second, and that gain is counted. One that runs out of steps may have up to 50 meV left. The size correction (after Kumagai and Oba) uses a static permittivity of 7.3 to 10.3 by axis. Of three sites it is on the one that is lowest at a charge of −2, by 1.27 and 1.51 eV in PBEsol. Its other charges were started only there, and on another site its levels may differ.", "VASP then ran HSE06 on three of the defect's structures and on the perfect cell, with the atoms held. Those are the states that were stable in r²SCAN or might become so, and the hybrid hasn't tested any other charge. The valence-band top is the perfect cell's highest level, moved by r²SCAN's step from its k-point to the true top, and the gap of 3.0 eV is HSE06's by our DFT code. These values leave out spin–orbit coupling, which widens the ground state's gap by 0.04 eV.", "As the Fermi level rises through the gap, the defect's charge goes from 0 to −1. (0/−1) lies 1.90 eV above the valence-band top and 1.14 eV below the conduction-band bottom. No positive state was found to be stable in the gap.", "Counting from the valence-band top, the study from r²SCAN's energies, in the same gap, has (0/−1) at 2.03 eV.", "At a charge of −1, with one unpaired electron and 51% of the atoms' spin on one C, it has 3 Pt at 1.96 Å, where O had 3 Pt at 2.02 Å. At a charge of 0, it has 3 Pt at 1.91 Å, where O had 3 Pt at 2.02 Å.", "No run was made at a positive charge, since the search stops where PBEsol shows no level of the defect's own for more holes, so such a state isn't ruled out. Not every starting structure settled in the search for a distortion that traps a hole at a charge of −2, so a lower state at a charge of −1 may have been missed.", "The remaining notes are on the crystal's structure and ground state.", "Another structure of this formula, one built by analogy with a form of Ca₂Pt₃O₈, in space group R-3m, lies 8 meV per atom below the crystal."], "on_the_method": {"known_error": "Only two deep acceptors' levels were checked, which were 0.06 and 0.13 eV deeper than measured."}}, "run_times": {"this_property": ["Our DFT code, r²SCAN single point (13 atoms, 72 k-points): 11 s on 4 vCPUs (Intel Xeon).", "Our DFT code, HSE06 single point with band energies (13 atoms, 75 k-points, bands at 6 k-points): 98 s on 16 vCPUs (Intel Xeon).", "Our DFT code, r²SCAN single point with band energies (13 atoms, 135 k-points, bands at 4 k-points): 14 s on 4 vCPUs (Intel Xeon).", "Our DFT code, r²SCAN DFPT Γ-point phonons, permittivity and Born charges with their ground state (13 atoms, 5×5×5 k-mesh, further k-points of its own for the field's response): 51 s on 16 vCPUs (AMD EPYC).", "pydefect, finite-size charge corrections, 12 runs: 2 to 3 s each on 4 vCPUs, summing to 27 s.", "Its runs, timed or not, include those on the perfect crystal, and the semilocal search for the defect's structures."]}}